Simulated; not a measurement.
{"formula": "NH4(HF)3F", "space_group": "R3c", "property": "spin–orbit splittings at the band edges", "method": {"name": "r²SCAN with spin–orbit coupling", "program": "dft", "known_error": "In our tests on 11 semiconductors with no atom heavier than tellurium, r²SCAN's split-off energies were typically 5% under the measured ones (in Carrier and Wei, arXiv:cond-mat/0403409), while its gaps are usually too narrow, and its spin splittings have had only one test against measurement (Sakano et al., arXiv:1205.3005)."}, "notes": ["The bands, and so the gap, were made self-consistent with spin–orbit coupling, with no atom moved.", "Coordinates of k are in the reciprocal axes of the conventional cell.", "The remaining notes are on the crystal's structure and ground state.", "In a crystal of molecules, the gap in r²SCAN+rVV10 was typically 35 to 45% narrower than by G₀W₀ in our tests."], "structure": {"cell": {"a": 7.616, "c": 11.594}, "sites": [["N", "6a", 0, 0, 0], ["H", "6a", 0, 0, 0.0883], ["H", "18b", 0.0077, 0.1899, 0.2574], ["H", "18b", 0.0119, 0.1332, 0.9718], ["F", "6a", 0, 0, 0.2472], ["F", "18b", 0.0151, 0.3214, 0.266]], "relaxed_in": "r²SCAN+rVV10", "starting_structure": "a measured one from the Crystallography Open Database"}, "values": {"r²SCAN_gap_without_the_coupling_eV": 8.32, "r²SCAN_gap_with_the_coupling_eV": 8.32, "valence_top_at": "near k = (0.04, 0.04, 0)", "conduction_bottom_at": "Γ", "valence_spin_splitting_meV": 4, "valence_spin_splitting_coefficient_α_eV_Å": "under 0.05", "conduction_spin_splitting_meV": 0, "conduction_spin_splitting_coefficient_α_eV_Å": "under 0.05"}, "ground_state": {"method": "r²SCAN+rVV10", "program": "dft", "energy_above_hull_meV_per_atom": 0, "magnetic_order": "none"}, "notes_on_the_results": {"notes": ["Without the coupling, neither edge is a threefold level that lies clear of the other bands, so no split-off energy is given.", "Spins at the valence edge: the band's two branches lie 4.2 meV apart. The edge lies 0.069 Å⁻¹ from Γ, where time reversal makes them meet, and 1.4 meV higher than the band there. Near Γ they have no splitting that is linear in k, or one with a coefficient under 0.05 eV Å. The fit gives about 0.035, which is too small to be resolved here.", "Spins at the conduction edge: the band's two branches lie within 1 meV of each other. Near Γ they have no splitting that is linear in k, or one with a coefficient under 0.05 eV Å.", "The remaining notes are on the crystal's structure and ground state.", "Its volume ends 8% smaller than in the measured structure from which it began. The calculation leaves out thermal and zero-point expansion."]}, "run_times": {"this_property": ["r²SCAN single point, 2 runs (24 atoms): 6 s (50 k-points) and 12 s (200 k-points) on 4 vCPUs (AMD EPYC).", "r²SCAN single point with band energies (24 atoms, 50 k-points, bands at 60 k-points): 6 s on 16 vCPUs (AMD EPYC).", "r²SCAN single point with band energies (24 atoms, 50 k-points, bands at 28 k-points): 10 s on 4 vCPUs (AMD EPYC).", "r²SCAN+SOC single point with band energies (24 atoms, 50 k-points, with a search for the band edges over many further k-points): 18 s on 16 vCPUs (AMD EPYC).", "Together these used 8.3 vCPU-minutes."]}}